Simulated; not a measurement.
{"formula": "Ca3Pd2", "space_group": "R-3", "property": "surface energy and work function", "of": {"face": "(1 1 -2 6)", "termination": "Ca (out of Ca3Pd), with Ca2Pd (out of Ca3Pd) at 1.43 Å and Ca3Pd4 at 1.90 Å beneath it as cut"}, "method": {"name": "r²SCAN on a slab", "program": "dft", "known_error": "In our r²SCAN tests, work functions were 0.2 eV too low on average and up to 0.7 (37 faces of 16 crystals), and five elements' mean surface energies within 21% of measurement; compounds' are untested."}, "notes": ["The surface stress is rough: in our test on one face of a metal, it went from 0.8 to 1.9 N/m with the mesh and the thickness.", "The cut isn't flat, but goes round some atoms.", "The cut breaks 17.2 Ca–Pd (2.92 to 3.37 Å), 9.8 Ca–Ca (3.44 to 3.71 Å) and 1.2 Pd–Pd (2.85 Å) bonds per nm², for the two new faces together.", "The slab is bare and stoichiometric. A learned potential (PET-OMat) chose its cut and starting positions, from which r²SCAN relaxed it. A reconstruction may have been missed, and no other thickness was tried."], "structure": {"cell": {"a": 8.924, "c": 16.886}, "sites": [["Ca", "3a", 0, 0, 0], ["Ca", "6c", 0, 0, 0.2036], ["Ca", "18f", 0.0119, 0.2616, 0.5933], ["Pd", "18f", 0.0213, 0.6093, 0.5657]], "relaxed_in": "r²SCAN", "starting_structure": "a calculated one from the Materials Project", "slab": {"atoms": 75, "thickness_A": 11.9, "surface_cell": {"a": 11.74, "b": 14.75, "gamma": 70.4}}}, "values": {"surface_energy_J_per_m2": 0.8, "work_function_eV": 2.71, "tensile_surface_stress_averaged_over_directions_N_per_m": 0.6, "outer_atoms_move_out_from_slab_middle_A": {"Ca": -0.21}}, "ground_state": {"method": "r²SCAN", "program": "dft", "energy_above_hull_meV_per_atom": 0, "magnetic_order": "none"}, "notes_on_the_results": {"notes": ["Another cut of this face gives 0.77 J/m²."]}, "run_times": {"this_property": ["The learned potential PET-OMat, first guess at the structure, which DFT may not use (15 atoms): 8 s on 4 vCPUs (AMD EPYC).", "The learned potential PET-OMat, screening and relaxations of candidate slabs, 3 runs (at most 112 atoms): from 33 s (1 face) to 3.8 min (15 faces) on 16 vCPUs, summing to 5.0 min.", "r²SCAN relaxation in a fixed cell, 4 runs (cell with vacuum): from 53 s (30 atoms, 25 k-points, 4 steps) to 4.2 min (75 atoms, 12 k-points, 5 steps) on 16 vCPUs (AMD EPYC), summing to 10 min.", "r²SCAN single point, 7 runs: from 66 s (15 atoms, 728 k-points) to 2.8 min (75 atoms, 20 k-points, cell with vacuum) on 16 vCPUs (AMD EPYC), summing to 13 min.", "Together these used 7.6 vCPU-hours.", "These runs were for 4 cuts of its faces together."]}}